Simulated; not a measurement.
{"formula": "MgTiPt14", "space_group": "P4/mmm", "property": "optical response and colour of a metal", "method": {"name": "r²SCAN", "program": "dft", "known_error": "In our tests on 21 metals, its reflectance near 633 nm missed the measured one by 4 percentage points in the median, but by 19 to 28 in copper, TiN and AuAl₂, and in an earlier test by 38 in VN."}, "notes": ["The spectrum is that of independent particles, without local fields or spin–orbit coupling. The free electrons' damping isn't calculated, but taken as 0.1 eV. The transitions between bands are smeared by 0.1 eV, and their lifetimes, which would smooth peaks and dips, are left out.", "A reflectance is a flat surface's at normal incidence, and the colour is that of its mirror reflection in daylight. They and ε are means over polarisations. The film is free-standing and has that mean ε, and the sunlight is AM1.5G. The sphere is far smaller than the wavelength, and a value for a range is a mean over photon energy.", "The lowest plasmon is taken as the first energy at which ε₁ rises through zero with an ε₂ under 2, or under 5 if that zero is sharp."], "structure": {"cell": {"a": 5.53, "c": 7.947}, "sites": [["Mg", "1a", 0, 0, 0], ["Ti", "1c", 0.5, 0.5, 0], ["Pt", "1b", 0, 0, 0.5], ["Pt", "1d", 0.5, 0.5, 0.5], ["Pt", "2e", 0, 0.5, 0.5], ["Pt", "2f", 0, 0.5, 0], ["Pt", "8r", 0.2519, 0.2519, 0.2439]], "relaxed_in": "r²SCAN", "starting_structure": "a calculated one from the Alexandria database"}, "values": {"unscreened_plasma_energy_of_free_electrons_eV": 4.58, "least_unscreened_plasma_energy_over_polarisations_eV": 4.04, "polarisation_of_plasmon_and_onset": "across c", "lowest_plasmon_eV": null, "interband_onset_eV": null, "reflectance_percent": {"450 nm": 68, "550 nm": 74, "633 nm": 72, "650 nm": 72}, "permittivity_at_633_nm": {"ε1": -18, "ε2": 36}, "interband_ε2": {"0.5 eV": 146, "0.75 eV": 83, "1 eV": 51, "1.25 eV": 41, "1.5 eV": 48, "2 eV": 34, "3 eV": 14, "5 eV": 5.4}, "plasmonic_quality_−ε1/ε2_at_633_nm": 0.51, "colour_CIELAB": {"L*": 88, "a*": -2, "b*": 4, "C*": 4}, "sunlight_absorbed_by_an_opaque_piece_percent": 27, "daylight_through_a_10_nm_film_percent": 13, "width_of_hyperbolic_range_eV": 0.0, "absorption_of_a_small_sphere_in_water_um2_per_um3": {"400 to 700 nm": 11, "700 to 1350 nm": 2.8}, "mean_interband_ε2_from_800_to_2500_nm": 67}, "ground_state": {"method": "r²SCAN", "program": "dft", "energy_above_hull_meV_per_atom": 40, "magnetic_order": "none"}, "notes_on_the_results": {"notes": ["The free electrons' plasma energy is 4.58 eV (4.8 across c and 4.0 along c). The plasmon is given for light polarised across c, where the crystal conducts best. That polarisation's ε₁ first rises through zero at 6.52 eV, but with an ε₂ of 4.5 that is too damped to count as a plasmon. With such a loss a zero counts only if its width is under a fifth of its energy, and this one's width is more than that energy. That polarisation has no plasmon up to 24 eV.", "For light polarised across c, the ε₂ of the transitions between bands is already over 1 at 0.3 eV, the lowest energy that is looked at, so no onset is given.", "The absorption of a small sphere of it in water has no strong, clear peak between 0.5 and 5 eV, but rises to 98 μm² per μm³ by 5 eV. The sphere's plasmon needs ε₁ near −3.5 and a small ε₂.", "From 6.52 eV to 6.89 eV, ε₁ is negative for one polarisation and positive for another, and that is the widest of several such stretches. But to count as hyperbolic it has to be larger in size than ε₂ in both, and no such range is 0.05 eV wide. Within that stretch it comes nearest at 6.73 eV, where ε is 0.05 + 4.6i across c and −0.04 + 4.4i along c."]}, "run_times": {"this_property": ["r²SCAN single point with independent-particle optics (16 atoms, 256 k-points, 290 bands, k·p interpolation between the k-points): 5.2 min on 4 vCPUs (Intel Xeon)."]}}